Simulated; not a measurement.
{"material": "amorphous Hf₀.₆B₀.₄O₁.₈ on GaN", "family": "amorphous insulators on GaN and silicon carbide", "design": {"channel": "GaN", "host": "Hf", "guest": "B", "share": 0.4, "nitrogen": 0}, "what": "one periodic stack of amorphous Hf₀.₆B₀.₄O₁.₈ and GaN(0001), with two interfaces", "formula": "Ga120Hf24B16H18N120O81", "method": "Quenched from the melt with the learned potential PET-MAD, and partly relaxed in r²SCAN with the channel's inner planes held. The barriers use this stack's line-up, HSE06 edges for the channel, and dielectric-dependent PBE0 edges for the vibrating glass. The channel is two mirrored halves, whose backs are capped with hydrogen and face each other across a gap.", "check_against_measurements": {"summary": "Barriers for holes were compared with 18 photoemission values from three groups, mostly of simple oxides on GaN. A change of insulator within one group's values was 0.63 eV off, against 1.03 eV for predicting no change, but among the metal oxides alone it was hardly better than predicting no change. Barriers for electrons failed the same check (1.6 eV off, no better than no change), and oxynitrides, the interface's own dipole and the other properties are unchecked.", "properties": {"barrier for holes": {"bar": "missed, with an error in a change of 0.63 eV, where 0.5 was allowed and predicting no change gives 1.03", "least_change_taken_as_resolved": "0.65 eV"}}, "failed": {"barrier for electrons": "an error in a change of 1.63 eV, against a bar of 0.50 and 1.60 for predicting no change"}}, "known_limit": "Against 12 measured cases on GaN and SiC, ten of this method's conduction edges were within about 0.8 eV, as often high as low. MgO's was about 3 eV too low, and that of an oxide of Al and Ti 1.5 eV too high. So a change in the barrier for electrons between insulators was no better than predicting none.", "caveats": ["By our own rule, a cell is partly crystallised if its cations' strongest Bragg peak is over half a perfect crystal's. Glassy ones have 0.15 to 0.4 of it, and some lie between.", "The hybrid's gaps of these glasses can miss those of real films by about 2 eV either way. Silica's is 9.9 eV against a measured 8.9 (Afanas'ev and Stesmans, 2000), and MgO's barriers on GaN are 2.3 eV for holes and 0.1 for electrons, against a measured 1.2 and 2.8 (Supardan and colleagues, 2019)."], "against_photoemission": "This very pair wasn't compared. In the check's HfO₂ on GaN, the barrier for holes is 0.31 eV above the median of 2 series of measurements (whose values span 1.3 eV). This design may miss by another amount.", "quench_ps": 13.8, "partly_crystallised": false, "strongest_bragg_peak_of_the_cations": 0.199, "barriers_ev": {"electrons": 2.576, "holes": 1.281}, "r2scan_gap_at_one_k_point_ev": 2.144, "largest_force_left_ev_angstrom": 0.676, "structure_from_learned_potential": {"lattice_angstrom": [[9.567, 5.524, 0.0], [-9.567, 5.524, 0.0], [0.0, 0.0, 45.52]], "sites_fractional": [["Ga", 0.0073, 0.5027, 0.6155], ["Ga", 0.1668, 0.8313, 0.6165], ["Ga", 0.9986, 0.9994, 0.6085], ["Ga", 0.1672, 0.3377, 0.6166], ["Ga", 0.3411, 0.6703, 0.6174], ["Ga", 0.3346, 0.1683, 0.616], ["Ga", 0.5035, 0.4996, 0.6158], ["Ga", 0.6615, 0.8295, 0.6156], ["Ga", 0.4994, 0.0001, 0.6167], ["Ga", 0.6665, 0.3307, 0.6185], ["Ga", 0.8286, 0.6623, 0.6144], ["Ga", 0.8325, 0.1665, 0.6161], ["N", 0.1732, 0.6678, 0.6021], ["N", 0.3301, 1.0, 0.6027], ["N", 0.1645, 0.1691, 0.6019], ["N", 0.3357, 0.4992, 0.6028], ["N", 0.5007, 0.8366, 0.6009], ["N", 0.502, 0.3328, 0.602], ["N", 0.666, 0.6661, 0.6009], ["N", 0.8305, 0.9976, 0.6021], ["N", 0.6673, 0.1662, 0.6024], ["N", 0.837, 0.4983, 0.6028], ["N", 0.9971, 0.8313, 0.6015], ["N", 0.0004, 0.3327, 0.602], ["Ga", 0.1683, 0.6667, 0.5595], ["Ga", 0.3333, 0.9999, 0.5598], ["Ga", 0.1683, 0.169, 0.5585], ["Ga", 0.3341, 0.5006, 0.5597], ["Ga", 0.4995, 0.8339, 0.5591], ["Ga", 0.5011, 0.3336, 0.5595], ["Ga", 0.6661, 0.6666, 0.5588], ["Ga", 0.8308, 0.9995, 0.5586], ["Ga", 0.6662, 0.1667, 0.5598], ["Ga", 0.8333, 0.4985, 0.5597], ["Ga", 0.9998, 0.8314, 0.5583], ["Ga", 0.0, 0.3332, 0.5593], ["N", 0.0, 0.5, 0.5453], ["N", 0.1667, 0.8333, 0.5453], ["N", 0.0, 0.0, 0.5453], ["N", 0.1667, 0.3333, 0.5453], ["N", 0.3333, 0.6667, 0.5453], ["N", 0.3333, 0.1667, 0.5453], ["N", 0.5, 0.5, 0.5453], ["N", 0.6667, 0.8333, 0.5453], ["N", 0.5, 0.0, 0.5453], ["N", 0.6667, 0.3333, 0.5453], ["N", 0.8333, 0.6667, 0.5453], ["N", 0.8333, 0.1667, 0.5453], ["Ga", 0.0, 0.5, 0.5023], ["Ga", 0.1667, 0.8333, 0.5023], ["Ga", 0.0, 0.0, 0.5023], ["Ga", 0.1667, 0.3333, 0.5023], ["Ga", 0.3333, 0.6667, 0.5023], ["Ga", 0.3333, 0.1667, 0.5023], ["Ga", 0.5, 0.5, 0.5023], ["Ga", 0.6667, 0.8333, 0.5023], ["Ga", 0.5, 0.0, 0.5023], ["Ga", 0.6667, 0.3333, 0.5023], ["Ga", 0.8333, 0.6667, 0.5023], ["Ga", 0.8333, 0.1667, 0.5023], ["N", 0.1667, 0.6667, 0.4882], ["N", 0.3333, 1.0, 0.4882], ["N", 0.1667, 0.1667, 0.4882], ["N", 0.3333, 0.5, 0.4882], ["N", 0.5, 0.8333, 0.4882], ["N", 0.5, 0.3333, 0.4882], ["N", 0.6667, 0.6667, 0.4882], ["N", 0.8333, 1.0, 0.4882], ["N", 0.6667, 0.1667, 0.4882], ["N", 0.8333, 0.5, 0.4882], ["N", 0.0, 0.8333, 0.4882], ["N", 1.0, 0.3333, 0.4882], ["Ga", 0.1667, 0.6667, 0.4452], ["Ga", 0.3333, 1.0, 0.4452], ["Ga", 0.1667, 0.1667, 0.4452], ["Ga", 0.3333, 0.5, 0.4452], ["Ga", 0.5, 0.8333, 0.4452], ["Ga", 0.5, 0.3333, 0.4452], ["Ga", 0.6667, 0.6667, 0.4452], ["Ga", 0.8333, 1.0, 0.4452], ["Ga", 0.6667, 0.1667, 0.4452], ["Ga", 0.8333, 0.5, 0.4452], ["Ga", 0.0, 0.8333, 0.4452], ["Ga", 1.0, 0.3333, 0.4452], ["N", 0.0, 0.5, 0.4312], ["N", 0.1667, 0.8333, 0.4312], ["N", 0.0, 0.0, 0.4312], ["N", 0.1667, 0.3333, 0.4312], ["N", 0.3333, 0.6667, 0.4312], ["N", 0.3333, 0.1667, 0.4312], ["N", 0.5, 0.5, 0.4312], ["N", 0.6667, 0.8333, 0.4312], ["N", 0.5, 0.0, 0.4312], ["N", 0.6667, 0.3333, 0.4312], ["N", 0.8333, 0.6667, 0.4312], ["N", 0.8333, 0.1667, 0.4312], ["Ga", 0.0, 0.5, 0.3882], ["Ga", 0.1667, 0.8333, 0.3882], ["Ga", 0.0, 0.0, 0.3882], ["Ga", 0.1667, 0.3333, 0.3882], ["Ga", 0.3333, 0.6667, 0.3882], ["Ga", 0.3333, 0.1667, 0.3882], ["Ga", 0.5, 0.5, 0.3882], ["Ga", 0.6667, 0.8333, 0.3882], ["Ga", 0.5, 0.0, 0.3882], ["Ga", 0.6667, 0.3333, 0.3882], ["Ga", 0.8333, 0.6667, 0.3882], ["Ga", 0.8333, 0.1667, 0.3882], ["N", 0.1667, 0.6667, 0.3741], ["N", 0.3333, 1.0, 0.3741], ["N", 0.1667, 0.1667, 0.3741], ["N", 0.3333, 0.5, 0.3741], ["N", 0.5, 0.8333, 0.3741], ["N", 0.5, 0.3333, 0.3741], ["N", 0.6667, 0.6667, 0.3741], ["N", 0.8333, 1.0, 0.3741], ["N", 0.6667, 0.1667, 0.3741], ["N", 0.8333, 0.5, 0.3741], ["N", 0.0, 0.8333, 0.3741], ["N", 1.0, 0.3333, 0.3741], ["H", 0.3333, 1.0, 0.3517], ["H", 0.1667, 0.1667, 0.3517], ["H", 0.3333, 0.5, 0.3517], ["H", 0.5, 0.8333, 0.3517], ["H", 0.6667, 0.6667, 0.3517], ["H", 0.6667, 0.1667, 0.3517], ["H", 0.8333, 0.5, 0.3517], ["H", 0.0, 0.8333, 0.3517], ["H", 1.0, 0.3333, 0.3517], ["Ga", 0.0001, 0.4954, 0.0022], ["Ga", 0.1624, 0.8289, 0.9982], ["Ga", 0.9923, 0.9978, 0.9994], ["Ga", 0.1661, 0.3309, 0.0019], ["Ga", 0.3302, 0.6655, 0.0001], ["Ga", 0.3253, 0.1541, 0.9989], ["Ga", 0.4959, 0.4993, 0.9988], ["Ga", 0.6688, 0.8324, 0.0017], ["Ga", 0.4958, 0.9942, 0.003], ["Ga", 0.6591, 0.3204, 0.9981], ["Ga", 0.8229, 0.6602, 0.9982], ["Ga", 0.8299, 0.1615, 0.0026], ["N", 0.1648, 0.6673, 0.0148], ["N", 0.3253, 0.9921, 0.0148], ["N", 0.1639, 0.1615, 0.014], ["N", 0.3316, 0.4988, 0.0147], ["N", 0.4995, 0.8294, 0.0143], ["N", 0.494, 0.3273, 0.0111], ["N", 0.6624, 0.6606, 0.0146], ["N", 0.8321, 0.9972, 0.0165], ["N", 0.662, 0.1628, 0.0154], ["N", 0.8251, 0.4919, 0.0123], ["N", 0.9933, 0.8282, 0.0118], ["N", 0.999, 0.3291, 0.0151], ["Ga", 0.1672, 0.6679, 0.0571], ["Ga", 0.3313, 0.9989, 0.0572], ["Ga", 0.1664, 0.1656, 0.0568], ["Ga", 0.3338, 0.5003, 0.0571], ["Ga", 0.5002, 0.8324, 0.0573], ["Ga", 0.4992, 0.3326, 0.0557], ["Ga", 0.6664, 0.6656, 0.057], ["Ga", 0.8338, 0.9996, 0.058], ["Ga", 0.6663, 0.167, 0.0576], ["Ga", 0.8315, 0.4989, 0.0562], ["Ga", 0.9992, 0.8327, 0.0558], ["Ga", 0.0003, 0.3328, 0.0576], ["N", 0.0, 0.5, 0.0711], ["N", 0.1667, 0.8333, 0.0711], ["N", 0.0, 0.0, 0.0711], ["N", 0.1667, 0.3333, 0.0711], ["N", 0.3333, 0.6667, 0.0711], ["N", 0.3333, 0.1667, 0.0711], ["N", 0.5, 0.5, 0.0711], ["N", 0.6667, 0.8333, 0.0711], ["N", 0.5, 0.0, 0.0711], ["N", 0.6667, 0.3333, 0.0711], ["N", 0.8333, 0.6667, 0.0711], ["N", 0.8333, 0.1667, 0.0711], ["Ga", 0.0, 0.5, 0.1141], ["Ga", 0.1667, 0.8333, 0.1141], ["Ga", 0.0, 0.0, 0.1141], ["Ga", 0.1667, 0.3333, 0.1141], ["Ga", 0.3333, 0.6667, 0.1141], ["Ga", 0.3333, 0.1667, 0.1141], ["Ga", 0.5, 0.5, 0.1141], ["Ga", 0.6667, 0.8333, 0.1141], ["Ga", 0.5, 0.0, 0.1141], ["Ga", 0.6667, 0.3333, 0.1141], ["Ga", 0.8333, 0.6667, 0.1141], ["Ga", 0.8333, 0.1667, 0.1141], ["N", 0.1667, 0.6667, 0.1282], ["N", 0.3333, 1.0, 0.1282], ["N", 0.1667, 0.1667, 0.1282], ["N", 0.3333, 0.5, 0.1282], ["N", 0.5, 0.8333, 0.1282], ["N", 0.5, 0.3333, 0.1282], ["N", 0.6667, 0.6667, 0.1282], ["N", 0.8333, 1.0, 0.1282], ["N", 0.6667, 0.1667, 0.1282], ["N", 0.8333, 0.5, 0.1282], ["N", 0.0, 0.8333, 0.1282], ["N", 1.0, 0.3333, 0.1282], ["Ga", 0.1667, 0.6667, 0.1712], ["Ga", 0.3333, 1.0, 0.1712], ["Ga", 0.1667, 0.1667, 0.1712], ["Ga", 0.3333, 0.5, 0.1712], ["Ga", 0.5, 0.8333, 0.1712], ["Ga", 0.5, 0.3333, 0.1712], ["Ga", 0.6667, 0.6667, 0.1712], ["Ga", 0.8333, 1.0, 0.1712], ["Ga", 0.6667, 0.1667, 0.1712], ["Ga", 0.8333, 0.5, 0.1712], ["Ga", 0.0, 0.8333, 0.1712], ["Ga", 1.0, 0.3333, 0.1712], ["N", 0.0, 0.5, 0.1852], ["N", 0.1667, 0.8333, 0.1852], ["N", 0.0, 0.0, 0.1852], ["N", 0.1667, 0.3333, 0.1852], ["N", 0.3333, 0.6667, 0.1852], ["N", 0.3333, 0.1667, 0.1852], ["N", 0.5, 0.5, 0.1852], ["N", 0.6667, 0.8333, 0.1852], ["N", 0.5, 0.0, 0.1852], ["N", 0.6667, 0.3333, 0.1852], ["N", 0.8333, 0.6667, 0.1852], ["N", 0.8333, 0.1667, 0.1852], ["Ga", 0.0, 0.5, 0.2282], ["Ga", 0.1667, 0.8333, 0.2282], ["Ga", 0.0, 0.0, 0.2282], ["Ga", 0.1667, 0.3333, 0.2282], ["Ga", 0.3333, 0.6667, 0.2282], ["Ga", 0.3333, 0.1667, 0.2282], ["Ga", 0.5, 0.5, 0.2282], ["Ga", 0.6667, 0.8333, 0.2282], ["Ga", 0.5, 0.0, 0.2282], ["Ga", 0.6667, 0.3333, 0.2282], ["Ga", 0.8333, 0.6667, 0.2282], ["Ga", 0.8333, 0.1667, 0.2282], ["N", 0.1667, 0.6667, 0.2423], ["N", 0.3333, 1.0, 0.2423], ["N", 0.1667, 0.1667, 0.2423], ["N", 0.3333, 0.5, 0.2423], ["N", 0.5, 0.8333, 0.2423], ["N", 0.5, 0.3333, 0.2423], ["N", 0.6667, 0.6667, 0.2423], ["N", 0.8333, 1.0, 0.2423], ["N", 0.6667, 0.1667, 0.2423], ["N", 0.8333, 0.5, 0.2423], ["N", 0.0, 0.8333, 0.2423], ["N", 1.0, 0.3333, 0.2423], ["H", 0.3333, 1.0, 0.2647], ["H", 0.1667, 0.1667, 0.2647], ["H", 0.3333, 0.5, 0.2647], ["H", 0.5, 0.8333, 0.2647], ["H", 0.6667, 0.6667, 0.2647], ["H", 0.6667, 0.1667, 0.2647], ["H", 0.8333, 0.5, 0.2647], ["H", 0.0, 0.8333, 0.2647], ["H", 1.0, 0.3333, 0.2647], ["O", 0.847, 0.1549, 0.6553], ["O", 0.0362, 0.5014, 0.6568], ["O", 0.542, 0.4244, 0.8341], ["O", 0.0902, 0.6673, 0.7174], ["O", 0.8088, 0.1394, 0.9639], ["O", 0.2978, 0.3077, 0.9033], ["B", 0.8967, 0.1772, 0.6828], ["O", 0.7256, 0.3279, 0.7445], ["O", 0.8423, 0.8542, 0.9119], ["O", 0.9958, 0.0381, 0.9595], ["B", 0.8591, 0.956, 0.8295], ["O", 0.3809, 0.8217, 0.9047], ["Hf", 0.8387, 0.7847, 0.8724], ["O", 0.3436, 0.1383, 0.7932], ["O", 0.1665, 0.4716, 0.9029], ["B", 0.5283, 0.9918, 0.6828], ["B", 0.7833, 0.7421, 0.7084], ["O", 0.1625, 0.3699, 0.6583], ["B", 0.5268, 0.8693, 0.9], ["Hf", 0.1321, 0.1658, 0.8703], ["Hf", 0.9702, 0.6192, 0.9398], ["O", 0.0982, 0.9312, 0.7491], ["O", 0.5684, 0.9097, 0.8717], ["O", 0.5283, 0.5058, 0.6568], ["O", 0.6787, 0.6125, 0.889], ["O", 0.7882, 0.6273, 0.6547], ["O", 0.8386, 0.0528, 0.8116], ["O", 0.7753, 0.8175, 0.7319], ["O", 0.4345, 0.8841, 0.8093], ["Hf", 0.636, 0.2987, 0.6999], ["O", 0.2903, 0.9184, 0.8723], ["O", 0.3243, 0.6626, 0.9603], ["O", 0.6367, 0.8073, 0.6549], ["O", 0.6801, 0.3291, 0.7966], ["O", 0.1061, 0.7869, 0.6536], ["O", 0.3093, 0.7261, 0.855], ["Hf", 0.6532, 0.6894, 0.9322], ["B", 0.3245, 0.8174, 0.8764], ["B", 0.4641, 0.6026, 0.7746], ["O", 0.5788, 0.1004, 0.7021], ["O", 0.2909, 0.1085, 0.958], ["O", 0.3841, 0.6886, 0.6563], ["B", 0.0617, 0.4014, 0.6689], ["O", 0.4643, 0.9965, 0.9634], ["Hf", 0.3248, 0.9925, 0.8285], ["O", 0.0915, 0.7165, 0.9032], ["O", 0.6112, 0.8677, 0.9207], ["O", 0.1574, 0.4809, 0.8121], ["Hf", 0.3659, 0.3178, 0.8095], ["Hf", 0.6511, 0.321, 0.8398], ["O", 0.9207, 0.803, 0.6995], ["B", 0.3938, 0.7897, 0.7866], ["Hf", 0.9479, 0.4534, 0.7369], ["Hf", 0.6746, 0.2754, 0.908], ["O", 0.2863, 0.3463, 0.849], ["O", 0.1611, 0.2249, 0.7954], ["B", 0.6752, 0.7881, 0.7534], ["O", 0.8641, 0.3004, 0.7773], ["B", 0.7455, 0.3117, 0.7739], ["O", 0.8074, 0.6371, 0.956], ["O", 0.2041, 0.0787, 0.8394], ["B", 0.6597, 0.5878, 0.6681], ["Hf", 0.1193, 0.0235, 0.7893], ["O", 0.1651, 0.1703, 0.7095], ["B", 0.0283, 0.648, 0.876], ["Hf", 0.1698, 0.1688, 0.9371], ["Hf", 0.3188, 0.3094, 0.6855], ["Hf", 0.3054, 0.5142, 0.9358], ["Hf", 0.1333, 0.767, 0.7588], ["O", 0.5235, 0.869, 0.6906], ["O", 0.0108, 0.1675, 0.909], ["O", 0.8795, 0.0747, 0.7011], ["O", 0.2004, 0.3381, 0.9611], ["O", 0.5665, 0.3353, 0.8832], ["O", 0.4757, 0.3257, 0.7069], ["O", 0.0436, 0.2909, 0.8579], ["O", 0.6551, 0.3203, 0.6575], ["O", 0.7229, 0.8402, 0.9635], ["O", 0.4382, 0.5974, 0.8503], ["B", 0.8477, 0.98, 0.7858], ["O", 0.5015, 0.5344, 0.9588], ["O", 0.7104, 0.8809, 0.7754], ["O", 0.7838, 0.3089, 0.867], ["O", 0.9733, 0.588, 0.7679], ["O", 0.475, 0.1019, 0.9194], ["O", 0.5131, 0.1297, 0.8394], ["O", 0.9798, 0.3206, 0.6923], ["O", 0.6162, 0.2544, 0.9564], ["O", 0.9171, 0.908, 0.8042], ["O", 0.6701, 0.6303, 0.6972], ["O", 0.9516, 0.6971, 0.8622], ["Hf", 0.5276, 0.7905, 0.8368], ["O", 0.3175, 0.7784, 0.7633], ["Hf", 0.0513, 0.3224, 0.7862], ["Hf", 0.2612, 0.938, 0.9219], ["O", 0.4651, 0.5927, 0.9079], ["O", 0.1413, 0.8142, 0.9562], ["O", 0.1649, 0.8664, 0.7995], ["O", 0.018, 0.5064, 0.9628], ["O", 0.7268, 0.8218, 0.8389], ["Hf", 0.9793, 0.659, 0.6822], ["B", 0.5122, 0.7851, 0.667], ["B", 0.5158, 0.1174, 0.949], ["O", 0.4809, 0.0034, 0.6557], ["O", 0.1625, 0.029, 0.9045], ["O", 0.4099, 0.4683, 0.7809], ["O", 0.3056, 0.1961, 0.6538], ["O", 0.1007, 0.4131, 0.7486], ["O", 0.555, 0.6635, 0.7517], ["Hf", 0.2113, 0.5048, 0.8533], ["O", 0.4409, 0.6935, 0.7926], ["O", 0.7747, 0.1616, 0.9089], ["Hf", 0.9914, 0.0111, 0.7227], ["O", 0.0416, 0.539, 0.8655], ["Hf", 0.9572, 0.3304, 0.8923], ["Hf", 0.4724, 0.4535, 0.8773], ["Hf", 0.822, 0.025, 0.9339], ["O", 0.9422, 0.9961, 0.8556], ["O", 0.8404, 0.4724, 0.7008], ["O", 0.8609, 0.4462, 0.9149], ["O", 0.9533, 0.0619, 0.7636]]}, "structure_after_r2scan": {"lattice_angstrom": [[9.567, 5.524, 0.0], [-9.567, 5.524, 0.0], [0.0, 0.0, 45.52]], "sites_fractional": [["Ga", 0.0078, 0.5027, 0.616], ["Ga", 0.1665, 0.8308, 0.617], ["Ga", 0.9998, 0.0003, 0.6088], ["Ga", 0.1687, 0.3391, 0.6167], ["Ga", 0.3422, 0.671, 0.6179], ["Ga", 0.3356, 0.1683, 0.6161], ["Ga", 0.5045, 0.4994, 0.6162], ["Ga", 0.6618, 0.8295, 0.6158], ["Ga", 0.5004, 0.0006, 0.6172], ["Ga", 0.6673, 0.33, 0.6195], ["Ga", 0.8289, 0.6624, 0.6149], ["Ga", 0.8332, 0.1676, 0.6165], ["N", 0.1738, 0.6679, 0.6025], ["N", 0.3309, 0.9994, 0.6031], ["N", 0.166, 0.1702, 0.6022], ["N", 0.3377, 0.5006, 0.603], ["N", 0.5013, 0.8369, 0.6012], ["N", 0.5038, 0.3332, 0.6023], ["N", 0.6665, 0.666, 0.6011], ["N", 0.831, 0.9985, 0.6025], ["N", 0.668, 0.167, 0.6027], ["N", 0.8373, 0.4985, 0.6034], ["N", 0.9974, 0.8312, 0.6019], ["N", 0.0019, 0.3341, 0.6021], ["Ga", 0.1685, 0.6668, 0.5598], ["Ga", 0.3336, 0.9998, 0.56], ["Ga", 0.1685, 0.1693, 0.5586], ["Ga", 0.3346, 0.501, 0.5599], ["Ga", 0.4994, 0.8339, 0.5593], ["Ga", 0.5017, 0.334, 0.5597], ["Ga", 0.6662, 0.6666, 0.5589], ["Ga", 0.8308, 0.9997, 0.5588], ["Ga", 0.6662, 0.167, 0.56], ["Ga", 0.8333, 0.4983, 0.56], ["Ga", 0.9998, 0.8313, 0.5585], ["Ga", 0.0002, 0.3335, 0.5594], ["N", 0.0, 0.5, 0.5453], ["N", 0.1667, 0.8333, 0.5453], ["N", 0.0, 0.0, 0.5453], ["N", 0.1667, 0.3333, 0.5453], ["N", 0.3333, 0.6667, 0.5453], ["N", 0.3333, 0.1667, 0.5453], ["N", 0.5, 0.5, 0.5453], ["N", 0.6667, 0.8333, 0.5453], ["N", 0.5, 0.0, 0.5453], ["N", 0.6667, 0.3333, 0.5453], ["N", 0.8333, 0.6667, 0.5453], ["N", 0.8333, 0.1667, 0.5453], ["Ga", 0.0, 0.5, 0.5023], ["Ga", 0.1667, 0.8333, 0.5023], ["Ga", 0.0, 0.0, 0.5023], ["Ga", 0.1667, 0.3333, 0.5023], ["Ga", 0.3333, 0.6667, 0.5023], ["Ga", 0.3333, 0.1667, 0.5023], ["Ga", 0.5, 0.5, 0.5023], ["Ga", 0.6667, 0.8333, 0.5023], ["Ga", 0.5, 0.0, 0.5023], ["Ga", 0.6667, 0.3333, 0.5023], ["Ga", 0.8333, 0.6667, 0.5023], ["Ga", 0.8333, 0.1667, 0.5023], ["N", 0.1667, 0.6667, 0.4882], ["N", 0.3333, 1.0, 0.4882], ["N", 0.1667, 0.1667, 0.4882], ["N", 0.3333, 0.5, 0.4882], ["N", 0.5, 0.8333, 0.4882], ["N", 0.5, 0.3333, 0.4882], ["N", 0.6667, 0.6667, 0.4882], ["N", 0.8333, 1.0, 0.4882], ["N", 0.6667, 0.1667, 0.4882], ["N", 0.8333, 0.5, 0.4882], ["N", 0.0, 0.8333, 0.4882], ["N", 1.0, 0.3333, 0.4882], ["Ga", 0.1667, 0.6667, 0.4452], ["Ga", 0.3333, 1.0, 0.4452], ["Ga", 0.1667, 0.1667, 0.4452], ["Ga", 0.3333, 0.5, 0.4452], ["Ga", 0.5, 0.8333, 0.4452], ["Ga", 0.5, 0.3333, 0.4452], ["Ga", 0.6667, 0.6667, 0.4452], ["Ga", 0.8333, 1.0, 0.4452], ["Ga", 0.6667, 0.1667, 0.4452], ["Ga", 0.8333, 0.5, 0.4452], ["Ga", 0.0, 0.8333, 0.4452], ["Ga", 1.0, 0.3333, 0.4452], ["N", 0.0, 0.5, 0.4312], ["N", 0.1667, 0.8333, 0.4312], ["N", 0.0, 0.0, 0.4312], ["N", 0.1667, 0.3333, 0.4312], ["N", 0.3333, 0.6667, 0.4312], ["N", 0.3333, 0.1667, 0.4312], ["N", 0.5, 0.5, 0.4312], ["N", 0.6667, 0.8333, 0.4312], ["N", 0.5, 0.0, 0.4312], ["N", 0.6667, 0.3333, 0.4312], ["N", 0.8333, 0.6667, 0.4312], ["N", 0.8333, 0.1667, 0.4312], ["Ga", 0.0, 0.5, 0.3882], ["Ga", 0.1667, 0.8333, 0.3882], ["Ga", 0.0, 0.0, 0.3882], ["Ga", 0.1667, 0.3333, 0.3882], ["Ga", 0.3333, 0.6667, 0.3882], ["Ga", 0.3333, 0.1667, 0.3882], ["Ga", 0.5, 0.5, 0.3882], ["Ga", 0.6667, 0.8333, 0.3882], ["Ga", 0.5, 0.0, 0.3882], ["Ga", 0.6667, 0.3333, 0.3882], ["Ga", 0.8333, 0.6667, 0.3882], ["Ga", 0.8333, 0.1667, 0.3882], ["N", 0.1667, 0.6667, 0.3741], ["N", 0.3333, 1.0, 0.3741], ["N", 0.1667, 0.1667, 0.3741], ["N", 0.3333, 0.5, 0.3741], ["N", 0.5, 0.8333, 0.3741], ["N", 0.5, 0.3333, 0.3741], ["N", 0.6667, 0.6667, 0.3741], ["N", 0.8333, 1.0, 0.3741], ["N", 0.6667, 0.1667, 0.3741], ["N", 0.8333, 0.5, 0.3741], ["N", 0.0, 0.8333, 0.3741], ["N", 1.0, 0.3333, 0.3741], ["H", 0.3333, 1.0, 0.3517], ["H", 0.1667, 0.1667, 0.3517], ["H", 0.3333, 0.5, 0.3517], ["H", 0.5, 0.8333, 0.3517], ["H", 0.6667, 0.6667, 0.3517], ["H", 0.6667, 0.1667, 0.3517], ["H", 0.8333, 0.5, 0.3517], ["H", 0.0, 0.8333, 0.3517], ["H", 1.0, 0.3333, 0.3517], ["Ga", 0.0027, 0.5004, 0.0022], ["Ga", 0.1656, 0.8338, 0.9983], ["Ga", 0.9948, 0.0029, 0.9991], ["Ga", 0.1695, 0.3356, 0.0016], ["Ga", 0.3323, 0.6687, 0.9998], ["Ga", 0.3283, 0.1592, 0.999], ["Ga", 0.4993, 0.5044, 0.9985], ["Ga", 0.6717, 0.8369, 0.0014], ["Ga", 0.4983, 0.9986, 0.0024], ["Ga", 0.6625, 0.3256, 0.9981], ["Ga", 0.8266, 0.6647, 0.9983], ["Ga", 0.8321, 0.1658, 0.0025], ["N", 0.168, 0.6716, 0.0148], ["N", 0.3287, 0.9966, 0.0147], ["N", 0.1666, 0.1658, 0.014], ["N", 0.3349, 0.503, 0.0147], ["N", 0.5019, 0.8335, 0.0139], ["N", 0.4969, 0.3319, 0.0113], ["N", 0.6659, 0.6654, 0.0145], ["N", 0.8346, 0.0016, 0.0163], ["N", 0.664, 0.1666, 0.0153], ["N", 0.8278, 0.4963, 0.0125], ["N", 0.9963, 0.8331, 0.0117], ["N", 0.002, 0.3336, 0.0148], ["Ga", 0.1677, 0.6684, 0.0571], ["Ga", 0.3318, 0.9993, 0.0571], ["Ga", 0.1666, 0.1661, 0.0567], ["Ga", 0.3341, 0.5008, 0.057], ["Ga", 0.5003, 0.833, 0.0569], ["Ga", 0.4995, 0.3332, 0.0556], ["Ga", 0.6667, 0.6662, 0.0569], ["Ga", 0.834, 0.0, 0.0579], ["Ga", 0.6663, 0.1672, 0.0575], ["Ga", 0.8316, 0.4993, 0.0562], ["Ga", 0.9994, 0.8334, 0.0558], ["Ga", 0.0007, 0.3333, 0.0574], ["N", 0.0, 0.5, 0.0711], ["N", 0.1667, 0.8333, 0.0711], ["N", 0.0, 0.0, 0.0711], ["N", 0.1667, 0.3333, 0.0711], ["N", 0.3333, 0.6667, 0.0711], ["N", 0.3333, 0.1667, 0.0711], ["N", 0.5, 0.5, 0.0711], ["N", 0.6667, 0.8333, 0.0711], ["N", 0.5, 0.0, 0.0711], ["N", 0.6667, 0.3333, 0.0711], ["N", 0.8333, 0.6667, 0.0711], ["N", 0.8333, 0.1667, 0.0711], ["Ga", 0.0, 0.5, 0.1141], ["Ga", 0.1667, 0.8333, 0.1141], ["Ga", 0.0, 0.0, 0.1141], ["Ga", 0.1667, 0.3333, 0.1141], ["Ga", 0.3333, 0.6667, 0.1141], ["Ga", 0.3333, 0.1667, 0.1141], ["Ga", 0.5, 0.5, 0.1141], ["Ga", 0.6667, 0.8333, 0.1141], ["Ga", 0.5, 0.0, 0.1141], ["Ga", 0.6667, 0.3333, 0.1141], ["Ga", 0.8333, 0.6667, 0.1141], ["Ga", 0.8333, 0.1667, 0.1141], ["N", 0.1667, 0.6667, 0.1282], ["N", 0.3333, 1.0, 0.1282], ["N", 0.1667, 0.1667, 0.1282], ["N", 0.3333, 0.5, 0.1282], ["N", 0.5, 0.8333, 0.1282], ["N", 0.5, 0.3333, 0.1282], ["N", 0.6667, 0.6667, 0.1282], ["N", 0.8333, 1.0, 0.1282], ["N", 0.6667, 0.1667, 0.1282], ["N", 0.8333, 0.5, 0.1282], ["N", 0.0, 0.8333, 0.1282], ["N", 1.0, 0.3333, 0.1282], ["Ga", 0.1667, 0.6667, 0.1712], ["Ga", 0.3333, 1.0, 0.1712], ["Ga", 0.1667, 0.1667, 0.1712], ["Ga", 0.3333, 0.5, 0.1712], ["Ga", 0.5, 0.8333, 0.1712], ["Ga", 0.5, 0.3333, 0.1712], ["Ga", 0.6667, 0.6667, 0.1712], ["Ga", 0.8333, 1.0, 0.1712], ["Ga", 0.6667, 0.1667, 0.1712], ["Ga", 0.8333, 0.5, 0.1712], ["Ga", 0.0, 0.8333, 0.1712], ["Ga", 1.0, 0.3333, 0.1712], ["N", 0.0, 0.5, 0.1852], ["N", 0.1667, 0.8333, 0.1852], ["N", 0.0, 0.0, 0.1852], ["N", 0.1667, 0.3333, 0.1852], ["N", 0.3333, 0.6667, 0.1852], ["N", 0.3333, 0.1667, 0.1852], ["N", 0.5, 0.5, 0.1852], ["N", 0.6667, 0.8333, 0.1852], ["N", 0.5, 0.0, 0.1852], ["N", 0.6667, 0.3333, 0.1852], ["N", 0.8333, 0.6667, 0.1852], ["N", 0.8333, 0.1667, 0.1852], ["Ga", 0.0, 0.5, 0.2282], ["Ga", 0.1667, 0.8333, 0.2282], ["Ga", 0.0, 0.0, 0.2282], ["Ga", 0.1667, 0.3333, 0.2282], ["Ga", 0.3333, 0.6667, 0.2282], ["Ga", 0.3333, 0.1667, 0.2282], ["Ga", 0.5, 0.5, 0.2282], ["Ga", 0.6667, 0.8333, 0.2282], ["Ga", 0.5, 0.0, 0.2282], ["Ga", 0.6667, 0.3333, 0.2282], ["Ga", 0.8333, 0.6667, 0.2282], ["Ga", 0.8333, 0.1667, 0.2282], ["N", 0.1667, 0.6667, 0.2423], ["N", 0.3333, 1.0, 0.2423], ["N", 0.1667, 0.1667, 0.2423], ["N", 0.3333, 0.5, 0.2423], ["N", 0.5, 0.8333, 0.2423], ["N", 0.5, 0.3333, 0.2423], ["N", 0.6667, 0.6667, 0.2423], ["N", 0.8333, 1.0, 0.2423], ["N", 0.6667, 0.1667, 0.2423], ["N", 0.8333, 0.5, 0.2423], ["N", 0.0, 0.8333, 0.2423], ["N", 1.0, 0.3333, 0.2423], ["H", 0.3333, 1.0, 0.2647], ["H", 0.1667, 0.1667, 0.2647], ["H", 0.3333, 0.5, 0.2647], ["H", 0.5, 0.8333, 0.2647], ["H", 0.6667, 0.6667, 0.2647], ["H", 0.6667, 0.1667, 0.2647], ["H", 0.8333, 0.5, 0.2647], ["H", 0.0, 0.8333, 0.2647], ["H", 1.0, 0.3333, 0.2647], ["O", 0.8527, 0.1739, 0.6559], ["O", 0.0387, 0.5047, 0.6576], ["O", 0.546, 0.4425, 0.8348], ["O", 0.0961, 0.6708, 0.7186], ["O", 0.8153, 0.15, 0.9637], ["O", 0.3113, 0.3252, 0.9045], ["B", 0.9064, 0.187, 0.6831], ["O", 0.753, 0.3311, 0.7502], ["O", 0.8551, 0.8712, 0.9122], ["O", 0.0027, 0.0506, 0.9595], ["B", 0.8793, 0.9739, 0.829], ["O", 0.3913, 0.839, 0.904], ["Hf", 0.8542, 0.8061, 0.8728], ["O", 0.3442, 0.1552, 0.7912], ["O", 0.1767, 0.4795, 0.9009], ["B", 0.5403, 0.9957, 0.6838], ["B", 0.7845, 0.7452, 0.7088], ["O", 0.1678, 0.3753, 0.658], ["B", 0.5373, 0.8887, 0.8995], ["Hf", 0.1485, 0.1913, 0.8705], ["Hf", 0.9792, 0.634, 0.9394], ["O", 0.1116, 0.9419, 0.7472], ["O", 0.5794, 0.9324, 0.8713], ["O", 0.5294, 0.5071, 0.6575], ["O", 0.6933, 0.633, 0.8883], ["O", 0.7893, 0.6294, 0.6553], ["O", 0.8607, 0.0743, 0.8102], ["O", 0.7769, 0.8256, 0.7312], ["O", 0.4498, 0.9075, 0.8083], ["Hf", 0.646, 0.3019, 0.701], ["O", 0.3081, 0.9444, 0.8716], ["O", 0.3289, 0.6655, 0.96], ["O", 0.6365, 0.8089, 0.6551], ["O", 0.6409, 0.365, 0.7921], ["O", 0.1087, 0.7908, 0.6544], ["O", 0.3214, 0.7513, 0.8538], ["Hf", 0.6639, 0.7025, 0.9322], ["B", 0.339, 0.8417, 0.8755], ["B", 0.4683, 0.6159, 0.7758], ["O", 0.5931, 0.1047, 0.7032], ["O", 0.2982, 0.1188, 0.9581], ["O", 0.3833, 0.6924, 0.657], ["B", 0.0675, 0.4055, 0.6692], ["O", 0.4732, 0.009, 0.9626], ["Hf", 0.3415, 0.0175, 0.8277], ["O", 0.1043, 0.7356, 0.903], ["O", 0.6224, 0.8858, 0.9199], ["O", 0.158, 0.4991, 0.8142], ["Hf", 0.3682, 0.3308, 0.8108], ["Hf", 0.6686, 0.3471, 0.8369], ["O", 0.9219, 0.801, 0.7001], ["B", 0.4054, 0.8075, 0.7868], ["Hf", 0.9574, 0.4667, 0.7402], ["Hf", 0.6843, 0.2914, 0.9067], ["O", 0.2955, 0.3784, 0.8507], ["O", 0.1548, 0.2351, 0.7998], ["B", 0.6808, 0.7978, 0.7537], ["O", 0.8202, 0.3198, 0.8019], ["B", 0.7357, 0.3357, 0.7808], ["O", 0.8151, 0.6477, 0.956], ["O", 0.2536, 0.1306, 0.8425], ["B", 0.6616, 0.5896, 0.6689], ["Hf", 0.1315, 0.0455, 0.7862], ["O", 0.1741, 0.178, 0.7088], ["B", 0.0404, 0.6679, 0.876], ["Hf", 0.1767, 0.1781, 0.9369], ["Hf", 0.3303, 0.3142, 0.6853], ["Hf", 0.3143, 0.5207, 0.9349], ["Hf", 0.1431, 0.7821, 0.7602], ["O", 0.5264, 0.869, 0.6919], ["O", 0.0217, 0.1837, 0.908], ["O", 0.8885, 0.0781, 0.6993], ["O", 0.2085, 0.3475, 0.9612], ["O", 0.5805, 0.3552, 0.882], ["O", 0.4826, 0.3239, 0.7076], ["O", 0.0413, 0.3019, 0.8541], ["O", 0.6577, 0.3241, 0.6589], ["O", 0.7285, 0.8511, 0.9633], ["O", 0.4567, 0.6277, 0.8516], ["B", 0.8619, 0.9879, 0.7848], ["O", 0.5103, 0.5445, 0.9587], ["O", 0.7213, 0.889, 0.7762], ["O", 0.7911, 0.3249, 0.8666], ["O", 0.9844, 0.603, 0.7705], ["O", 0.4866, 0.118, 0.919], ["O", 0.5324, 0.1561, 0.8358], ["O", 0.9926, 0.3282, 0.6936], ["O", 0.6251, 0.2678, 0.9566], ["O", 0.9309, 0.9221, 0.8041], ["O", 0.6707, 0.6313, 0.698], ["O", 0.9662, 0.7185, 0.8619], ["Hf", 0.5447, 0.8156, 0.8365], ["O", 0.3255, 0.7911, 0.7636], ["Hf", 0.01, 0.3115, 0.8029], ["Hf", 0.2725, 0.9533, 0.9221], ["O", 0.4778, 0.6099, 0.9081], ["O", 0.15, 0.8258, 0.9564], ["O", 0.1755, 0.8895, 0.7994], ["O", 0.0223, 0.5204, 0.9629], ["O", 0.7447, 0.8496, 0.8394], ["Hf", 0.9856, 0.6591, 0.6831], ["B", 0.5126, 0.7868, 0.6676], ["B", 0.5278, 0.1317, 0.9485], ["O", 0.498, 0.0091, 0.6563], ["O", 0.1723, 0.0427, 0.9045], ["O", 0.409, 0.4816, 0.7822], ["O", 0.3109, 0.1962, 0.6541], ["O", 0.0322, 0.3633, 0.7608], ["O", 0.5585, 0.6751, 0.7525], ["Hf", 0.2276, 0.533, 0.854], ["O", 0.4483, 0.7094, 0.7935], ["O", 0.7862, 0.178, 0.9082], ["Hf", 0.9996, 0.014, 0.7211], ["O", 0.0506, 0.5566, 0.8661], ["Hf", 0.963, 0.3444, 0.8904], ["Hf", 0.486, 0.4728, 0.8772], ["Hf", 0.8307, 0.0403, 0.9332], ["O", 0.9677, 0.016, 0.8542], ["O", 0.8434, 0.4758, 0.703], ["O", 0.8708, 0.4604, 0.9147], ["O", 0.9626, 0.0598, 0.7615]]}, "definitions": "The barrier for holes is the channel's valence edge less the insulator's, and that for electrons is the insulator's conduction edge less the channel's. By our own rule, the glass's valence edge passes over one filled level for every 20 anions, which in oxides usually puts it 0.2 to 0.7 eV under the highest, and with nitrogen can put it further. Its conduction edge passes over up to as many empty levels that are spread over fewer than ten atoms.", "run_times": ["r²SCAN and HSE06 on the channel's crystal (4 atoms): 11 s on 16 vCPUs (Intel Xeon).", "melt, quench and vibrations of the glass with PET-MAD, 6 runs (112 atoms): 1,293 to 2,456 s each on 4 vCPUs (AMD EPYC, Intel Xeon).", "r²SCAN relaxation of the glass in the DFT code, 6 runs (112 atoms): 254 to 1,064 s each on 16 vCPUs (AMD EPYC, Intel Xeon).", "levels of the glass in the DFT code, once with HSE06 and twice with dielectric-dependent PBE0, 6 runs (112 atoms): 406 to 943 s each on 16 vCPUs (AMD EPYC, Intel Xeon).", "melt and quench of the insulator on the channel with PET-MAD, 10 runs (289 atoms): 591 to 1,967 s each on 16 vCPUs (AMD EPYC, Intel Xeon).", "r²SCAN relaxation of the stack in the DFT code, 10 runs (379 atoms): 438 to 1,733 s each on 16 vCPUs (Intel Xeon)."]}